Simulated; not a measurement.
{"formula": "Pu6P5Cl", "space_group": "C2/m", "property": "relaxed structure and formation energy", "method": {"name": "r²SCAN", "program": "dft", "known_error": "On compounds of Pa to Cm in our tests, with or without rVV10, it missed over 50 measured formation enthalpies by 0.07 to 0.08 eV per atom and 147 volumes by 2.2% on average."}, "notes": ["A learned potential took the relaxation's first steps, and DFT finished it. No distortion of lower symmetry was looked for, except any that an order of spins or orbitals brings, so the crystal may be unstable against one.", "The values with spin–orbit coupling rest on a further run, with no atom moved and the spins started along c. All the others leave it out. With Pa to Cm we haven't tested the coupling's effect on the formation energy against measurement, and it can differ much between functionals and between programs.", "The hull is built from a list of measured and predicted phases of these elements, in the same method. Most of those were relaxed by a learned potential and then loosely by DFT, which in a few left the potential's cell as it was.", "In our tests the cohesive energies of Th to Cm missed by up to 1 eV per atom.", "The density takes Pu's mass number as 244.", "The states at the Fermi level are averaged over about 0.1 eV.", "A label such as Pu1 counts that element's sites, in the structure's order.", "Our list of phases has no other structure of this formula, so none was compared.", "A partly filled 5f shell has several states in r²SCAN, and a calculation can end in one that is up to 0.1 eV per atom above the lowest, with another gap and another ranking of the magnetic orders. In our tests, r²SCAN's volumes for metals with moments on plutonium ran from 6% too small to 10% too large.", "The moments on plutonium are the spins alone, without the orbital moment, which opposes the spin and is usually as large or larger. The real moments on plutonium, and their order, may be quite different, and in many such metals they vanish. With five 5f electrons plutonium's real moment is about 1 μB at most, and with six it is zero, so a larger spin here doesn't mean a larger real moment.", "Plutonium has no stable isotope, so this crystal is radioactive.", "DFT can miss strong correlation in the 5f bands of plutonium, so the real states at the Fermi level may be quite different.", "r²SCAN can give a metal moments that are too large, or that the real one lacks, and can choose the wrong order."], "caution": "Some of these results are doubtful; see the notes after them.", "values": {"formation_energy_eV_per_atom": -1.601, "energy_above_hull_meV_per_atom": 0, "cohesive_energy_eV_per_atom": 4.74, "band_gap_eV": 0.0, "states_at_fermi_level_per_eV_per_atom": 0.86, "unenhanced_sommerfeld_coefficient_mJ_per_K2_per_mol_of_atoms": 2.03, "density_g_per_cm3": 9.7, "volume_Å3_per_atom": 23.61, "magnetic_order": "antiferromagnetic", "kind_of_order_is_decided_in_this_method": false, "net_moment_μB_per_formula_unit": 0.0, "formation_energy_with_spin_orbit_eV_per_atom": -1.592, "band_gap_with_spin_orbit_eV": 0.0, "states_at_fermi_level_with_spin_orbit_per_eV_per_atom": 1.05, "dimensions_of_bonding": 3, "is_polar": false, "nearest_neighbours_Å": {"Pu–P": 2.8, "Pu–Cl": 2.93}, "neighbours": {"Pu1": "5 P (1 at 2.80, 2 at 2.85 and 2 at 2.87 Å) and 1 Cl at 2.94 Å [PuP₅Cl octahedron]", "Pu2": "5 P (1 at 2.82 and 4 at 2.87 Å) and 1 Cl at 2.93 Å [PuP₅Cl octahedron]", "P1": "6 Pu (2 at 2.80 and 4 at 2.87 Å)", "P2": "6 Pu (2 at 2.82, 2 at 2.85 and 2 at 2.87 Å)", "P3": "6 Pu at 2.87 Å", "Cl": "6 Pu (4 at 2.93 and 2 at 2.94 Å)"}, "shortest_distances_of_other_pairs_Å": {"Pu–Pu": 3.99}, "lowest_mixture_of_other_formulas": [{"formula": "PuP", "space_group": "Fm-3m", "share_of_atoms": 0.533, "formation_energy_eV_per_atom": -1.485, "structure_is_from": "the Materials Project"}, {"formula": "Pu4P3", "space_group": "I-43d", "share_of_atoms": 0.35, "formation_energy_eV_per_atom": -1.384, "structure_is_by_analogy": true}, {"formula": "Pu2Cl5", "space_group": "C2/c", "share_of_atoms": 0.117, "formation_energy_eV_per_atom": -2.467, "structure_is_from": "OQMD"}], "energy_above_that_mixture_meV_per_atom": -37}, "structure": {"cell": {"a": 7.003, "b": 12.122, "c": 7.075, "beta": 109.36}, "sites": [["Pu", "4i", 0.2447, 0, 0.7568], ["Pu", "8j", 0.2448, 0.1701, 0.2449], ["P", "2a", 0, 0, 0], ["P", "4g", 0, 0.335, 0], ["P", "4h", 0, 0.1661, 0.5], ["Cl", "2d", 0, 0.5, 0.5]], "relaxed_in": "r²SCAN", "before_relaxation": {"source": "a calculated one from the Alexandria database", "space_group": "C2/m", "cell": {"a": 6.966, "b": 12.059, "c": 6.962, "beta": 109.45}, "sites": [["Pu", "4i", 0.244, 0, 0.7536], ["Pu", "8j", 0.2444, 0.1703, 0.2447], ["P", "2a", 0, 0, 0], ["P", "4g", 0, 0.3366, 0], ["P", "4h", 0, 0.1671, 0.5], ["Cl", "2d", 0, 0.5, 0.5]]}}, "notes_on_the_results": {"notes": ["Through its 5 P and 1 Cl, each Pu shares edges with 12 Pu, and corners with 6 Pu (Pu–P/Cl–Pu 178 to 180°).", "The formation energy is relative to distorted δ-Pu (not its usual form, antiferromagnetic in r²SCAN, unlike the real metal), black P (measured enthalpies usually start from red P or else from white P, which lies higher) and Cl₂ molecules.", "The relaxed crystal is itself among the listed phases, one from Alexandria.", "The magnetic order is undecided, since the lowest states are too close to rank with confidence.", "Spin–orbit coupling's change in the states at the Fermi level is so large that it may come from a sharp peak in the density of states, and is then unreliable."]}, "run_times": {"relaxation_and_ground_state": ["The learned potential PET-OMat, first guess at the structure, which DFT may not use (12 atoms): 13 s on 4 vCPUs (AMD EPYC).", "r²SCAN single point (12 atoms, 36 k-points, spin-polarised): 5.9 min on 4 vCPUs (Intel Xeon).", "r²SCAN single point, 35 runs (spin-polarised): from 45 s (24 atoms, 75 k-points, light settings) to 77 min (48 atoms, 36 k-points, light settings) on 16 vCPUs, summing to 3.2 h.", "r²SCAN single point (24 atoms, 144 k-points, spin-polarised): 9.3 min on 32 vCPUs (AMD EPYC).", "r²SCAN relaxation, 3 runs (spin-polarised): from 4.4 min (24 atoms, 90 k-points, 5 steps) to 14 min (12 atoms, 160 k-points, 7 steps) on 16 vCPUs, summing to 30 min.", "r²SCAN relaxation, 2 runs (24 atoms, spin-polarised): 17 min (75 k-points, 5 steps) and 26 min (144 k-points, 4 steps) on 32 vCPUs (AMD EPYC).", "r²SCAN single point, with its SCF unconverged, 2 runs (24 atoms, spin-polarised): 6.0 min (72 k-points, light settings) and 8.8 min (144 k-points) on 16 vCPUs (Intel Xeon).", "r²SCAN relaxation, with its SCF unconverged, 2 runs (24 atoms, spin-polarised): 5.2 min (75 k-points) and 9.6 min (144 k-points) on 16 vCPUs (Intel Xeon).", "r²SCAN single point with band energies, with its SCF unconverged (24 atoms, 144 k-points, bands at 133 k-points, spin-polarised): 4.6 min on 16 vCPUs (AMD EPYC).", "r²SCAN single point with band energies (24 atoms, 144 k-points, bands at 133 k-points, spin-polarised): 6.3 min on 32 vCPUs (AMD EPYC).", "r²SCAN single point with density of states (24 atoms, 32 k-points, 256-point k-mesh for the density of states, spin-polarised): 8.1 min on 16 vCPUs (Intel Xeon).", "r²SCAN+SOC single point with density of states (24 atoms, 32 k-points, 256-point k-mesh for the density of states): 51 min on 16 vCPUs (Intel Xeon).", "Together these used 116 vCPU-hours."]}}